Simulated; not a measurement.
{"formula": "ZnBeSe2", "space_group": "I-42d", "property": "point defect", "of": {"defect": "Al on Be's site"}, "method": {"name": "DD-RSH-CAM supercell at one k-point, with the atoms held where r²SCAN left them after a search in PBEsol, and corrected for its size", "program": "VASP 6.6.1, with our DFT code for the band gap and the permittivities, and pydefect 0.10.1 for the correction", "known_error": "Seventeen donors' levels were 0.19 eV from measured ones on average, but the six deeper than 0.1 eV were 0.4 off and the worst 1.7."}, "notes": ["Charges from +1 to −1 were calculated, in a supercell of 48 atoms whose images lie 10.1 Å apart. There, at one mean-value k-point, away from Γ, VASP relaxed eleven defect structures with PBEsol, and then, with r²SCAN, the best at each charge that the defect held. A relaxation stops, often at its first step in the second functional, once it is predicted to gain under 4 meV more in the first or 8 meV in the second, and that gain is counted. One that runs out of steps may have up to 50 meV left. The size correction (after Kumagai and Oba) uses a static permittivity of 8.6 to 8.7 by axis.", "Only the nearest neighbours are listed, so longer bonds may be left out.", "The remaining notes are on the crystal's structure and ground state.", "The gap in r²SCAN is typically 20 to 30% too narrow, by our tests."], "values": {"host_band_gap_eV": 4.04, "stable_charges": [1, -1], "transition_levels": [{"charges": "+1/-1", "above_valence_band_eV": 3.56, "below_conduction_band_eV": 0.48}]}, "structure": {"cell": {"a": 5.434, "c": 10.711}, "sites": [["Zn", "4a", 0, 0, 0], ["Be", "4b", 0, 0, 0.5], ["Se", "8d", 0.2815, 0.25, 0.125]], "relaxed_in": "r²SCAN", "starting_structure": "a calculated one, made by putting other elements into a structure from the Materials Project or the Crystallography Open Database and relaxing it with the learned potential PET-OMat"}, "ground_state": {"method": "r²SCAN", "program": "our DFT code", "energy_above_hull_meV_per_atom": 10, "magnetic_order": "none"}, "notes_on_the_results": {"notes": ["VASP then ran DD-RSH-CAM on three of the defect's structures and on the perfect cell, with the atoms held. Those are the states that were stable in r²SCAN or might become so, and the hybrid hasn't tested any other charge. The valence-band top is the perfect cell's highest level, moved by r²SCAN's step from its k-point to the true top, and the gap of 4.0 eV is DD-RSH-CAM's by our DFT code. DD-RSH-CAM's share of exact exchange falls from 100% at short range to 17% at long range, which is the inverse of the crystal's electronic permittivity, and is half way between at 0.4 Å.", "As the Fermi level rises through the gap, the defect's charge goes from +1 to −1. (+1/−1) lies 3.56 eV above the valence-band top and 0.48 eV below the conduction-band bottom. It takes more than one electron at once (negative U), and there the charge 0 lies 0.27 eV higher.", "Counting from the valence-band top, the study from r²SCAN's energies, in HSE06's gap of 3.6 eV, has (+1/−1) at 3.10 eV. That puts (+1/−1) 0.51 eV below HSE06's conduction-band bottom.", "At a charge of +1, it has 4 Se at 2.36 Å, where Be had 4 Se at 2.25 Å. At a charge of −1, it has 4 Se at 2.39 to 2.70 Å and 2 Zn at 2.61 to 2.71 Å, where Be had 4 Se at 2.25 Å, and lies 0.6 Å off the site, and 2 Zn atoms have moved 0.7 to 0.8 Å towards the defect's site."]}, "run_times": {"this_property": ["Our DFT code, r²SCAN DFPT permittivity and Born charges with their ground state (8 atoms, 75 k-points, further k-points of its own for the field's response): 22 s on 4 vCPUs (AMD EPYC).", "Our DFT code, RPA@r²SCAN dielectric matrix at one q-point with its ground state (8 atoms, 4 k-points, 660 empty bands, 150 eV screening cutoff): 8 s on 16 vCPUs (AMD EPYC).", "Our DFT code, DD-RSH-CAM single point (8 atoms, 32 k-points): 19 s on 16 vCPUs (AMD EPYC).", "Our DFT code, DD-RSH-CAM's screened stand-in single point with band energies (8 atoms, 32 k-points, bands at 1 k-point): 32 s on 16 vCPUs (AMD EPYC).", "Our DFT code, r²SCAN single point (8 atoms, 75 k-points): 7 s on 4 vCPUs (AMD EPYC).", "Our DFT code, HSE06 single point with band energies (8 atoms, 32 k-points, bands at 1 k-point): 26 s on 16 vCPUs (AMD EPYC).", "Our DFT code, r²SCAN single point with band energies (8 atoms, 147 k-points, bands at 4 k-points): 8 s on 4 vCPUs (AMD EPYC).", "Our DFT code, r²SCAN DFPT Γ-point phonons, permittivity and Born charges with their ground state (8 atoms, 75 k-points, further k-points of its own for the field's response): 17 s on 16 vCPUs (AMD EPYC).", "pydefect, finite-size charge corrections, 16 runs: 2 to 3 s each on 4 vCPUs, summing to 33 s.", "Its runs, timed or not, include those on the perfect crystal, and the semilocal search for the defect's structures."]}}